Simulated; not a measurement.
{"formula": "NiCoCr4S8", "space_group": "F-43m", "property": "band gap and magnetic moments under pressure", "method": {"name": "r²SCAN, from cells of slightly less and more volume with the shape and atoms relaxed, at 0 K", "program": "dft", "known_error": "In our tests of r²SCAN on nine mostly stiff crystals without moments, the gap's dE/d ln V was on average 1.0 eV from the measured one and its dE/dP 7 meV per GPa, though a soft crystal's error per GPa can be many times that, and those tests say nothing of a magnet's slopes."}, "notes": ["The remaining notes are on the crystal's structure and ground state.", "r²SCAN's large moments can open a gap in a chalcogenide or pnictide of Fe, Co or Ni that is really a metal, as FeSe is, though a real gap may also be over twice as wide.", "r²SCAN can choose the wrong magnetic order, or give one to a crystal that really has none."], "caution": "The crystal's structure or ground state is in some doubt; see the notes after the results.", "values": {"gap_slope_with_pressure_meV_per_GPa": -40.6, "gap_slope_with_log_volume_eV": 3.67, "least_direct_gap_slope_with_log_volume_eV": 1.99, "log_moment_slope_with_log_volume": 0.55, "hydrostatic_bulk_modulus_GPa": 90.3}, "structure": {"cell": {"a": 9.884}, "sites": [["Ni", "4a", 0, 0, 0], ["Co", "4c", 0.25, 0.25, 0.25], ["Cr", "16e", 0.6251, 0.6251, 0.6251], ["S", "16e", 0.3828, 0.3828, 0.3828], ["S", "16e", 0.8676, 0.8676, 0.8676]], "relaxed_in": "r²SCAN", "starting_structure": "a calculated one from the Materials Project"}, "ground_state": {"method": "r²SCAN", "program": "dft", "energy_above_hull_meV_per_atom": 2, "band_gap_eV": 0.29, "magnetic_order": "ferrimagnetic"}, "notes_on_the_results": {"notes": ["With 1% less and more volume (steps of 0.01 in ln V), and the shape and atoms relaxed, in the same magnetic order, the pressure changes by +0.92 and −0.89 GPa, which is a bulk modulus of 90.3 GPa.", "The r²SCAN gap changes by −38 meV when squeezed and by +36 meV when stretched, so dE/d ln V is 3.67 eV and dE/dP is −40.6 meV per GPa.", "The least direct gap changes by −21 meV when squeezed and by +19 meV when stretched, so its dE/d ln V is 1.99 eV and its dE/dP is −22.1 meV per GPa.", "The integral of the spin density's size, which is 1.23 μB per atom, changes by −0.55% when squeezed and by +0.54% when stretched, so d ln m/d ln V is 0.55. The net moment doesn't change.", "The remaining notes are on the crystal's structure and ground state.", "A distortion to a lower symmetry strains the crystal by up to 1.6% and shifts atoms by up to 0.08 Å, which is averaged out in the structure that is given."]}, "run_times": {"this_property": ["r²SCAN relaxation in a fixed cell, 6 runs (28 atoms, 90 k-points, spin-polarised): from 58 s (1 step) to 2.3 min (5 steps) on 16 vCPUs (AMD EPYC), summing to 9.6 min.", "r²SCAN single point, 2 runs (14 atoms, 192 k-points, spin-polarised): 19 to 22 s each on 16 vCPUs (AMD EPYC).", "r²SCAN single point with band energies, 3 runs (14 atoms, 192 k-points, bands at 97 k-points, spin-polarised): 30 to 33 s each on 16 vCPUs (AMD EPYC), summing to 94 s.", "Together these used 3.2 vCPU-hours."]}}